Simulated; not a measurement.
{"formula": "Li5Cu(PO4)2", "space_group": "Pm", "property": "refractive index and optical absorption", "method": {"name": "r²SCAN by independent particles, moved to HSE06's gap, without excitons, local fields, phonons or spin–orbit coupling", "program": "dft", "known_error": "In our tests on 54 crystals with direct gaps over 1.2 eV, it missed the refractive index measured below the gap by 3% on average, while Abbe numbers were about a quarter too high, and absorption near the edge was often only half the measured."}, "notes": ["The remaining notes are on the crystal's structure and ground state.", "r²SCAN binds monovalent Cu in oxides too weakly against divalent Cu and the metal, by about 0.1 eV for each Cu atom in our test against measurement. So it makes Cu₂O unstable against CuO and Cu, though the real one is stable.", "r²SCAN puts Cu's and Ag's filled d levels too high, so such a compound's gap is typically 0.8 to 1.5 eV too narrow, and can close."], "structure": {"cell": {"a": 4.913, "b": 6.146, "c": 5.217, "beta": 90.25}, "sites": [["Li", "1a", 0, 0, 0], ["Li", "2c", -0.0008, 0.2538, 0.4857], ["Li", "2c", 0.4965, 0.2503, 0.8344], ["Cu", "1b", 0.4977, 0.5, 0.3507], ["P", "1a", 0.4921, 0, 0.3327], ["P", "1b", 0.9918, 0.5, 0.9783], ["O", "1a", 0.1784, 0, 0.3397], ["O", "1a", 0.594, 0, 0.0538], ["O", "1b", 0.0785, 0.5, 0.2643], ["O", "1b", 0.6784, 0.5, 0.9617], ["O", "2c", 0.1012, 0.2925, 0.8457], ["O", "2c", 0.6034, 0.2016, 0.4781]], "relaxed_in": "r²SCAN", "starting_structure": "a calculated one from the Materials Project"}, "values": {"refractive_index_at_long_wavelengths": 1.61, "electronic_permittivity": 2.61, "refractive_index_at_589_nm": 1.63, "birefringence_at_long_wavelengths": 0.006, "birefringence_at_589_nm": 0.007, "abbe_number": 66, "onset_of_direct_absorption_at_1_per_μm_eV": 4.95, "onset_above_band_gap_eV": 0.78, "onset_of_direct_absorption_at_10_per_μm_eV": 7.07, "direct_absorption_at_589_nm_per_μm": 0, "efficiency_of_an_ideal_solar_cell_0.5_μm_thick_by_direct_absorption_percent": 0.0}, "ground_state": {"method": "r²SCAN", "program": "dft", "energy_above_hull_meV_per_atom": 29, "magnetic_order": "none"}, "notes_on_the_results": {"notes": ["Every transition is moved up by 1.76 eV, which makes the least direct gap 4.57 eV, as in HSE06. The band gap in HSE06 is 4.17 eV, and without phonons nothing is absorbed between the two.", "The transition across r²SCAN's least direct gap, at Γ, is weak: its Kane energy 2|p|²/m is 0.01 eV, as a mean over polarisations. No transition at that point up to 3.0 eV higher has a mean Kane energy of 1 eV.", "Direct absorption that is under 1 per μm, but can still matter in a thick piece, begins at the least direct gap of 4.57 eV.", "Some polarisation reaches 1 per μm at 4.83 eV, and at 5.03 eV all of them do, a spread of 0.20 eV. The first polarisation lies along b and the last at 19° from c, 90° apart.", "Up to 12 eV, the mean ε₂, smoothed by 0.1 eV, has peaks of 0.24 at 6.0 eV, 0.69 at 7.5 eV and 2.1 at 10.8 eV.", "The onsets share the error of HSE06's gap. In our tests on crystals other than halides to which it gave 4 to 6 eV, HSE06 missed 14 measured band gaps by 0.4 eV on average, nearly always too narrow, and 28 edges of absorption by as much, either way."]}, "run_times": {"this_property": ["HSE06 single point with band energies (16 atoms, 60 k-points, bands at 6 k-points): 29 s on 16 vCPUs (Intel Xeon).", "r²SCAN single point with independent-particle optics (16 atoms, 108 k-points, 85 bands, k·p interpolation between the k-points): 92 s on 4 vCPUs (Intel Xeon).", "r²SCAN single point with independent-particle optics (16 atoms, 108 k-points, 1 k-point for the optics, 23 empty bands): 56 s on 4 vCPUs (Intel Xeon).", "Together these used 18 vCPU-minutes."]}}